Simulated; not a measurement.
{"property": "adsorption energy", "adsorbate": "MoOCl4", "adsorbate_name": "tetrachlorooxomolybdenum", "adsorbate_formula": "Cl4MoO", "surface": "bare θ-TaN(0001), ending in Ta", "series": ["Adsorption of compounds of Mo on bare θ-TaN(0001), ending in Ta, changing the ligands"], "definition": "The energy of the slab with one adsorbate, less those of the relaxed clean slab and the free adsorbate, so that a negative one means binding. It has no zero-point, thermal or spin–orbit term.", "method": "Plane-wave PAW DFT, with a dipole correction and Gaussian smearing of 0.2 eV, extrapolated to none. r²SCAN+rVV10 relaxed the slabs at a cutoff of 570 eV with a shifted 2×2 mesh, and their energies are single points with a shifted 3×3 mesh. rev-vdW-DF2 and vdW-DF2 each relaxed the lowest structure and its references again, with no search of its own (so a looser form may be lower in it) and with the slab scaled to its own lattice, at 510 eV (570 for vdW-DF2). The free adsorbate is in a box, at Γ with 0.01 eV of smearing. The DFT code's cutoffs are the middle of a smooth edge, and its single points have its search for lower electronic states. The slab's runs have no spin, and that with the adsorbate was tested for a magnetic state.", "slab": "The slab was cut from the bulk crystal, with 7 atomic layers, and Ta outermost on both sides. The lowest 3 are held at the bulk's places. Its cell has 48 Ta and 36 N, and one adsorbate on one side, which is 1.12 per nm².", "search": "The learned potential PET-MAD with D3 and another learned potential proposed poses from 208 starts and 48 further moves. DFT took a few steps in 15 trials, and went on to relax 7. The search was for the whole molecule, and didn't look for its reactions, whose products may lie much lower. Starts were put in contact, so a barrier may lie between the gas and a structure here.", "known_errors": "Against 5 measured energies of small molecules on RuO₂, IrO₂ and TiN, r²SCAN+rVV10 failed our check. It missed them by 0.47 eV on average (41% of their mean), mostly binding too strongly. The other methods' errors in the energies were 31% in rev-vdW-DF2, 17% in vdW-DF2 and 36% in RPBE. None of those adsorbates split or took the slab's atoms. Against the RPA on its own structures, on Cu, Ru, Mo and TiN, r²SCAN+rVV10 bound molecules more strongly by 0.42 eV on average (44%, in 38 cases), and atoms and radicals by 0.45 eV (12%, in 17). rev-vdW-DF2 did so by 21% and 13%. In 70 random cases, two searches that were at least as thorough as this one differed by over 0.05 eV in five (by up to 1.2 eV, or about 50%), and in a sixth only one of them found a minimum with the molecule whole. So a lower structure is missed in a few per cent or more. In 25 cases, 1.3 to 2 times the area moved the energy by 0.02 eV on average (1%), and 0.19 at most. On ten metallic faces two more held layers moved CO's and O's energies by 0.06 eV on average (2%), and by 0.13 at most.", "notes": ["θ-TaN has the structure of WC, and isn't the usual hexagonal phase, ε. Barrier films are mostly cubic or amorphous.", "The energies here count from a higher, metastable form."], "outcome": "No start stayed whole when DFT relaxed it, even one that began with no bond to the surface, so there is no value for the whole adsorbate. The rest is for the lowest product of those starts or of the same at other sites, which needn't be the lowest that there is.", "energy_of_that_product_eV": {"r²SCAN+rVV10": -11.37, "rev-vdW-DF2": -10.23, "vdW-DF2": -8.65}, "agreement": "The 3 functionals agree on the sign. They span 2.72 eV, or 24% of r²SCAN+rVV10's value.", "in_r²SCAN+rVV10": {"geometry": {"about": "A bond here is a distance within 0.4 Å of the sum of two covalent radii, or 0.3 Å with H.", "binding": "It is split into Cl2Mo (bonded to the surface's Ta), O (bonded to the surface's Ta) and 2 × Cl (bonded to the surface's Ta). Within the adsorbate 1 Mo–O and 2 Mo–Cl bonds opened.", "bonds_to_the_surface": {"adsorbate Mo (which had bonds to 4 Cl and 1 O) to surface Ta (which had 3 N among its neighbours)": {"ang": [2.46, 2.58, 2.92], "bond_index_ICOBI": [1.12, 1.01, 0.52]}, "adsorbate O (which had bonds to 1 Mo) to surface Ta (which had 3 N among its neighbours)": {"ang": [2.08, 2.1, 2.15], "bond_index_ICOBI": [0.56, 0.5, 0.47]}, "adsorbate Cl (which had bonds to 1 Mo) to surface Ta (which had 3 N among its neighbours)": {"ang": [2.48, 2.49, 2.52, 2.52, 2.55, 2.55, 2.57, 2.6, 2.62, 2.66], "bond_index_ICOBI": [0.45, 0.44, 0.42, 0.42, 0.38, 0.38, 0.36, 0.34, 0.4, 0.28]}}, "height_of_its_lowest_O_over_the_outermost_Ta_ang": 1.28, "its_most_changed_bonds_free_and_adsorbed_ang": {"Mo–Cl": [[2.289, 2.602], [2.289, 2.334]]}, "largest_move_in_the_slab_but_for_H_ang": {"Ta": 0.11}, "shortest_distance_to_its_periodic_images_ang": 4.47}, "rVV10's_term_within_the_whole_eV": -0.98, "bader_charges_e": {"net_on_the_adsorbate's_atoms": -3.62, "at_its_closest_bonds_before_and_after": {"adsorbate Mo (which had bonds to 4 Cl and 1 O)": [2.39, 0.33], "adsorbate O (which had bonds to 1 Mo)": [-0.65, -1.25], "adsorbate Cl (which had bonds to 1 Mo)": [-0.44, -0.68], "surface Ta (which had 3 N among its neighbours)": [0.79, 1.28]}}, "dipole_of_the_free_adsorbate_debye": 0.21, "work_function_clean_and_covered_eV": [5.23, 4.12], "d_band_centre_of_the_clean_site_from_the_fermi_level_eV": {"Ta": 1.42}, "other_relaxed_structures": [{"binding": "It is split into Cl2Mo (bonded to the surface's Ta), O (bonded to the surface's Ta) and 2 × Cl (bonded to the surface's Ta). Within the adsorbate 1 Mo–O and 2 Mo–Cl bonds opened.", "energy_from_the_same_zero_eV": -10.68}], "structure": {"about": "In Å, from the slab's nearest atom, with z along the outward normal.", "cell_ang": [[10.15, 0.0, 0.0], [-5.075, 8.79, 0.0], [0.0, 0.0, 30.0]], "adsorbate": ["Mo -1.52 2.40 1.95", "O -1.65 0.14 1.26", "Cl -1.57 -2.99 1.83", "Cl -4.36 -1.40 1.82", "Cl 0.88 1.41 1.93", "Cl -2.50 4.38 2.70"], "nearest_atoms_of_the_slab": ["Ta 0.00 0.00 0.00", "Ta -2.57 1.47 -0.08", "Ta -2.52 -1.40 0.05", "Ta -5.14 0.05 -0.04", "Ta 0.07 -2.92 -0.04", "Ta -2.52 -4.40 -0.03", "Ta -5.09 -2.95 -0.03", "Ta 0.03 3.02 -0.01", "Ta 2.59 1.50 -0.03", "Ta -2.53 4.41 0.08", "N -1.68 0.00 -1.47", "N -4.23 -1.45 -1.44", "N -1.69 -2.91 -1.44", "N 0.85 1.47 -1.46", "N -1.69 2.96 -1.47", "Ta -7.63 -1.45 -0.06", "Ta 0.01 -5.86 -0.05"]}}, "as_the_other_functionals_relaxed_it": {"rev-vdW-DF2": {"lattice_longer_by_percent": 0.3, "bond_from_its_Mo_to_Ta_ang": 2.48}, "vdW-DF2": {"lattice_longer_by_percent": 2.7, "bond_from_its_Mo_to_Ta_ang": 2.54}}, "orbital_levels_from_the_vacuum_eV": {"about": "An empty level within 1.2 eV of the vacuum is left out.", "r²SCAN+rVV10": {"free_adsorbate": {"highest_filled": -7.88, "lowest_empty": -6.22}}}, "runs_below": "They are those on the slab with its adsorbate, and any that ran out of memory. The references' had like inputs, and are left out with their warnings. The first steps were stopped after six on purpose, which the DFT code can call a failure.", "run_times": ["relaxations with a learned potential, and not DFT (90 atoms): 45 s on one shared H100.", "search for poses with the learned potential PET-MAD-S 1.6.0 and D3 (90 atoms): 1,273 s on 16 vCPUs (AMD EPYC).", "r²SCAN+rVV10 first steps from several poses in the DFT code, 4 runs (90 atoms): 864 to 2,225 s each on 8 vCPUs (AMD EPYC, Intel Xeon).", "r²SCAN+rVV10 relaxation, 6 runs (90 atoms): 207 to 3,797 s each on 8 vCPUs (AMD EPYC, Intel Xeon).", "r²SCAN+rVV10 single point (90 atoms): 12,202 s on 16 vCPUs (Intel Xeon).", "r²SCAN+rVV10 single point (90 atoms): 748 s on 8 vCPUs (AMD EPYC).", "run in the DFT code that needed more memory: 762 s on 8 vCPUs (AMD EPYC).", "rev-vdW-DF2 relaxation (90 atoms): 193 s on 8 vCPUs (Intel Xeon).", "rev-vdW-DF2 single point (90 atoms): 157 s on 8 vCPUs (AMD EPYC).", "vdW-DF2 relaxation (90 atoms): 663 s on 8 vCPUs (Intel Xeon).", "vdW-DF2 single point (90 atoms): 341 s on 8 vCPUs (Intel Xeon)."]}